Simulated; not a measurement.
{"material": "amorphous Si₂Ta₂O₉ on monolayer MoS₂", "family": "amorphous insulators on monolayer channels", "design": {"channel": "MoS2", "host": "Si", "guest": "Ta", "share": 0.5, "nitrogen": 0}, "what": "one periodic stack of amorphous Si₂Ta₂O₉ and monolayer MoS₂, with two interfaces", "formula": "Mo12Ta18H8O85S24Si18", "method": "A stack is periodic, with one perfect trigonal prismatic sheet of 12 formula units between the two faces of a film of the insulator. The film was melted and quenched alone by the learned potential PET-MAD, with every mass set to 25 u, and four hydrogens on each face, which extra anions balance (two H₂O in an oxide). Restraints kept it within 21 Å, the anions apart, and each hydrogen on an anion near its face. That potential, with D3's dispersion, laid the sheet on the film and set the stack's height. Then r²SCAN+rVV10 relaxed its atoms for up to about eight steps at Γ, and r²SCAN at one other k-point lined up the sheet and the film's middle by the potentials at their atoms. The insulator's edges are medians over 6 cells of the glass alone, which PET-MAD quenched and r²SCAN relaxed. They are from PBE0 with 1/ε∞ of exact exchange, in one snapshot of PET-MAD's zero-point and 300 K vibrations. The sheet is cut from the 2H crystal, as r²SCAN+rVV10 relaxes that. Its edges are the free sheet's in HSE06, each moved as spin–orbit coupling moves r²SCAN's. The code is our DFT code, but for the crystal, the spin–orbit shifts and the glass's ε∞, which are VASP's.", "check_against_measurements": {"summary": "This method failed its check, against 20 barriers for holes by photoemission on MoS₂ and WS₂ of one or more layers. A change of insulator was 1.31 eV off (root mean square), where 0.5 was allowed and predicting no change gives 1.28. The values were 1.0 eV off, and the worst, one each of TiO₂ and ZnO, 2.5 eV. Three changes of channel on silica were 0.95 eV off, against 0.57. Six conduction edges by internal photoemission were from 0.4 eV too low to 1.4 eV too high. These figures are from before hydrogen was tethered to the anions in the melt. The channel's gap, which the barrier for electrons subtracts, is unchecked, as are the density, the permittivity and the bonds.", "properties": {}}, "caveats": ["The barriers rest on the dipoles of the film's faces, which the potential and the assumed amount of hydrogen set, and the standard errors leave that out. The potential feels no long-range field, and nothing keeps a film unpolarised. So a stack's barriers are for the film's middle, between faces whose own can differ by 2 eV. An insulator that is grown on a sheet may meet it quite differently, and its screening of the sheet's gap isn't included.", "A stack has a gap if r²SCAN gives it over 0.3 eV at its one k-point. The others are averaged in, and the mean is unsound if they are the majority.", "By our own rule, a cell is partly crystallised if its cations' strongest Bragg peak is over half a perfect crystal's. Glassy ones have 0.15 to 0.4 of it, and some lie between.", "The hybrid's gaps of these glasses can miss those of real films by about 2 eV either way. Silica's is 9.9 eV against a measured 8.9 (Afanas'ev and Stesmans, 2000).", "The quick quench leaves defects in some films, such as molecules of water, or silicon with under four anions."], "against_photoemission": "This very pair wasn't compared. In the check's SiO₂ on monolayer MoS₂, the insulator's conduction edge over the channel's valence edge is 1.41 eV above one group's measured value. In the check's SiO₂ on multilayer MoS₂, the insulator's conduction edge over the channel's valence edge is 0.97 eV above one group's measured value. This design may miss by another amount.", "this_stack": {"electron_barrier_ev": 0.473, "hole_barrier_ev": 4.197, "r2scan_gap_at_one_k_point_ev": 1.38}, "mean_of_all_stacks": {"electron_barrier_ev": 1.245, "hole_barrier_ev": 3.424, "percent_with_a_gap": 100.0}, "partly_crystallised": false, "strongest_bragg_peak_of_the_cations": 0.268, "closest_pair_across_without_hydrogen": {"atoms": "S–O", "angstrom": 2.88}, "hydrogens_on_no_anion": 0, "oxygens_with_two_or_more_hydrogens": 1, "silicons_with_under_four_anions": 0, "quench_ps": 13.8, "structure_from_learned_potential": {"lattice_angstrom": [[11.0, 0.0, 0.0], [-5.5, 9.526, 0.0], [0.0, 0.0, 27.296]], "sites_fractional": [["Mo", 0.1912, 0.6746, 0.06], ["S", 0.8582, 0.3421, 0.002], ["S", 0.8578, 0.3424, 0.1159], ["Mo", 0.3573, 0.0085, 0.0599], ["S", 0.0254, 0.6758, 0.0027], ["S", 0.0234, 0.6744, 0.1166], ["Mo", 0.191, 0.1755, 0.0602], ["S", 0.8574, 0.8402, 0.0024], ["S", 0.8566, 0.8423, 0.1163], ["Mo", 0.3589, 0.5083, 0.0604], ["S", 0.0262, 0.176, 0.0024], ["S", 0.0233, 0.1751, 0.1163], ["Mo", 0.525, 0.8413, 0.0599], ["S", 0.1941, 0.5092, 0.0035], ["S", 0.191, 0.5082, 0.117], ["Mo", 0.5242, 0.3417, 0.0598], ["S", 0.1903, 0.009, 0.0034], ["S", 0.1906, 0.0087, 0.117], ["Mo", 0.6907, 0.6744, 0.0597], ["S", 0.3576, 0.3419, 0.0032], ["S", 0.3583, 0.3417, 0.1171], ["Mo", 0.8586, 0.0085, 0.0586], ["S", 0.5243, 0.6744, 0.0031], ["S", 0.5257, 0.6758, 0.1171], ["Mo", 0.691, 0.1759, 0.059], ["S", 0.358, 0.8409, 0.0036], ["S", 0.3581, 0.8421, 0.1169], ["Mo", 0.8572, 0.5083, 0.0591], ["S", 0.5231, 0.1751, 0.0026], ["S", 0.5248, 0.1755, 0.1165], ["Mo", 0.0238, 0.8416, 0.0599], ["S", 0.69, 0.508, 0.0025], ["S", 0.6911, 0.5082, 0.1166], ["Mo", 0.025, 0.3419, 0.0593], ["S", 0.6906, 0.008, 0.0021], ["S", 0.6937, 0.0109, 0.1152], ["Si", 0.9482, 0.219, 0.7801], ["Ta", 0.129, 0.7223, 0.7717], ["Si", 0.5165, 0.9853, 0.3339], ["O", 0.569, 0.9742, 0.3885], ["Ta", 0.9653, 0.0055, 0.8565], ["Si", 0.703, 0.5239, 0.3199], ["O", 0.1859, 0.8343, 0.5001], ["O", 0.5945, 0.9462, 0.2142], ["O", 0.422, 0.8157, 0.6682], ["O", 0.1188, 0.9253, 0.5858], ["O", 0.2902, 0.1973, 0.4325], ["O", 0.9313, 0.0696, 0.7939], ["O", 0.055, 0.0514, 0.272], ["O", 0.9478, 0.6811, 0.7911], ["O", 0.8962, 0.2384, 0.498], ["O", 0.6324, 0.0559, 0.5133], ["O", 0.4548, 0.6803, 0.5942], ["O", 0.9902, 0.2509, 0.6608], ["O", 0.179, 0.4741, 0.5932], ["Ta", 0.0883, 0.7538, 0.5553], ["O", 0.7124, 0.1243, 0.6582], ["O", 0.4636, 0.486, 0.4244], ["O", 0.8771, 0.0203, 0.9067], ["Ta", 0.4018, 0.3277, 0.3836], ["Ta", 0.9819, 0.8513, 0.2942], ["O", 0.1895, 0.9156, 0.4093], ["O", 0.535, 0.4208, 0.6709], ["O", 0.4935, 0.8462, 0.3051], ["Ta", 0.2677, 0.5231, 0.7556], ["O", 0.0432, 0.6457, 0.7054], ["O", 0.3322, 0.9713, 0.9132], ["O", 0.767, 0.5398, 0.7173], ["O", 0.8693, 0.6231, 0.6292], ["O", 0.8301, 0.9882, 0.5338], ["Si", 0.9435, 0.3096, 0.3454], ["O", 0.1026, 0.5398, 0.7993], ["Si", 0.2282, 0.5701, 0.3804], ["O", 0.3813, 0.4155, 0.5948], ["Ta", 0.1594, 0.3169, 0.6276], ["Ta", 0.5157, 0.0133, 0.6644], ["O", 0.8819, 0.3298, 0.2944], ["Si", 0.0806, 0.12, 0.3268], ["Ta", 0.5493, 0.155, 0.547], ["Si", 0.8042, 0.6958, 0.5941], ["O", 0.5465, 0.5003, 0.3329], ["Ta", 0.8622, 0.3865, 0.5134], ["O", 0.8993, 0.7356, 0.5435], ["O", 0.3378, 0.5638, 0.3419], ["O", 0.8464, 0.2229, 0.7388], ["O", 0.8989, 0.4844, 0.4511], ["O", 0.4767, 0.2471, 0.5908], ["Si", 0.8529, 0.2537, 0.6812], ["O", 0.7764, 0.5149, 0.3709], ["O", 0.2021, 0.7315, 0.604], ["Si", 0.7212, 0.2719, 0.2751], ["O", 0.8145, 0.2628, 0.3853], ["O", 0.642, 0.5997, 0.5782], ["O", 0.8478, 0.8529, 0.6122], ["Ta", 0.7377, 0.3637, 0.4134], ["O", 0.6696, 0.5679, 0.8004], ["O", 0.4426, 0.5307, 0.7465], ["O", 0.2256, 0.9156, 0.7465], ["O", 0.4175, 0.1064, 0.68], ["O", 0.197, 0.8087, 0.8357], ["O", 0.2471, 0.2345, 0.3388], ["O", 0.4883, 0.0139, 0.5954], ["Ta", 0.5795, 0.4696, 0.7407], ["O", 0.6725, 0.8111, 0.3639], ["O", 0.8652, 0.4012, 0.6677], ["O", 0.0616, 0.4913, 0.9062], ["O", 0.2682, 0.2431, 0.6572], ["O", 0.9895, 0.1935, 0.3406], ["O", 0.8185, 0.5668, 0.8757], ["O", 0.7682, 0.9964, 0.4434], ["O", 0.9977, 0.5499, 0.5441], ["O", 0.0712, 0.4539, 0.3658], ["Ta", 0.2275, 0.0213, 0.4668], ["O", 0.3662, 0.9779, 0.3384], ["Ta", 0.984, 0.9792, 0.5632], ["O", 0.1043, 0.7959, 0.3201], ["O", 0.3946, 0.0992, 0.5029], ["O", 0.6667, 0.3031, 0.4796], ["Ta", 0.5268, 0.6876, 0.3167], ["O", 0.3014, 0.704, 0.7519], ["Si", 0.6394, 0.8849, 0.4099], ["O", 0.1192, 0.2501, 0.8697], ["Ta", 0.4035, 0.0783, 0.7543], ["O", 0.6884, 0.3996, 0.2842], ["O", 0.8036, 0.6848, 0.3008], ["O", 0.2678, 0.5454, 0.4361], ["Si", 0.4251, 0.5895, 0.4549], ["O", 0.4903, 0.2843, 0.7593], ["O", 0.5293, 0.7543, 0.4446], ["O", 0.2448, 0.7233, 0.3792], ["Si", 0.257, 0.9615, 0.861], ["O", 0.0793, 0.1693, 0.5818], ["O", 0.736, 0.3046, 0.5663], ["Si", 0.4838, 0.5653, 0.5675], ["O", 0.012, 0.9668, 0.3537], ["Ta", 0.2983, 0.6503, 0.6313], ["O", 0.1142, 0.3288, 0.7646], ["O", 0.9147, 0.2787, 0.8303], ["O", 0.1373, 0.0033, 0.8708], ["O", 0.8505, 0.8111, 0.8427], ["O", 0.0078, 0.8263, 0.2272], ["O", 0.3767, 0.0735, 0.8235], ["Si", 0.8892, 0.556, 0.6809], ["O", 0.5289, 0.0202, 0.7405], ["Si", 0.425, 0.3169, 0.6313], ["O", 0.5661, 0.6791, 0.2557], ["O", 0.4383, 0.5565, 0.5115], ["O", 0.3043, 0.509, 0.8315], ["O", 0.072, 0.0084, 0.4979], ["Si", 0.7784, 0.0664, 0.4968], ["O", 0.6202, 0.1318, 0.3072], ["Si", 0.8211, 0.6557, 0.8281], ["Si", 0.2249, 0.8513, 0.362], ["O", 0.2442, 0.5034, 0.6818], ["O", 0.7027, 0.2312, 0.2182], ["Ta", 0.0915, 0.4185, 0.8542], ["O", 0.5401, 0.2792, 0.3876], ["H", 0.6289, 0.8853, 0.2035], ["H", 0.5467, 0.9022, 0.2447], ["H", 0.0559, 0.8991, 0.2032], ["H", 0.6718, 0.1316, 0.2121], ["H", 0.9023, 0.5658, 0.8854], ["H", 0.2145, 0.2685, 0.87], ["H", 0.3881, 0.583, 0.8464], ["H", 0.4176, 0.9681, 0.9113]]}, "structure_after_r2scan": {"lattice_angstrom": [[11.0, 0.0, 0.0], [-5.5, 9.526, 0.0], [0.0, 0.0, 27.296]], "sites_fractional": [["Mo", 0.2144, 0.6435, 0.0579], ["S", 0.8812, 0.3105, 0.0008], ["S", 0.8814, 0.3103, 0.1152], ["Mo", 0.3809, 0.9768, 0.0583], ["S", 0.0477, 0.645, 0.0012], ["S", 0.0481, 0.6434, 0.1156], ["Mo", 0.2147, 0.1447, 0.059], ["S", 0.8819, 0.8099, 0.0005], ["S", 0.8807, 0.8114, 0.1151], ["Mo", 0.3819, 0.4775, 0.0586], ["S", 0.0502, 0.1451, 0.0007], ["S", 0.0468, 0.1437, 0.1154], ["Mo", 0.5482, 0.8103, 0.0578], ["S", 0.2161, 0.4771, 0.0011], ["S", 0.2144, 0.4773, 0.1154], ["Mo", 0.5482, 0.3104, 0.0585], ["S", 0.2132, 0.9779, 0.0023], ["S", 0.2143, 0.9772, 0.1161], ["Mo", 0.7148, 0.6438, 0.0581], ["S", 0.3813, 0.3104, 0.0013], ["S", 0.3822, 0.3113, 0.1159], ["Mo", 0.8824, 0.9777, 0.0572], ["S", 0.5481, 0.6433, 0.0009], ["S", 0.5487, 0.6449, 0.1155], ["Mo", 0.7148, 0.144, 0.058], ["S", 0.3813, 0.8104, 0.001], ["S", 0.3812, 0.8095, 0.1152], ["Mo", 0.8814, 0.4772, 0.0582], ["S", 0.5475, 0.1437, 0.0011], ["S", 0.5478, 0.1431, 0.1152], ["Mo", 0.0474, 0.8103, 0.0587], ["S", 0.7144, 0.4767, 0.0011], ["S", 0.7152, 0.4775, 0.1156], ["Mo", 0.0481, 0.3106, 0.058], ["S", 0.7146, 0.9773, 0.0005], ["S", 0.7167, 0.9773, 0.114], ["Si", 0.9519, 0.2247, 0.7787], ["Ta", 0.1264, 0.7291, 0.7701], ["Si", 0.5069, 0.996, 0.3342], ["O", 0.5584, 0.9833, 0.3891], ["Ta", 0.9687, 0.0075, 0.8543], ["Si", 0.6913, 0.5361, 0.3228], ["O", 0.1779, 0.8469, 0.5019], ["O", 0.6002, 0.974, 0.2143], ["O", 0.4225, 0.8302, 0.6666], ["O", 0.1075, 0.934, 0.5882], ["O", 0.2779, 0.2091, 0.4338], ["O", 0.9416, 0.0776, 0.7917], ["O", 0.0372, 0.0592, 0.2742], ["O", 0.942, 0.671, 0.7907], ["O", 0.8899, 0.2487, 0.4976], ["O", 0.6255, 0.0682, 0.5121], ["O", 0.4553, 0.6919, 0.5956], ["O", 0.9854, 0.2837, 0.6587], ["O", 0.1812, 0.4893, 0.5918], ["Ta", 0.0818, 0.7655, 0.5571], ["O", 0.7081, 0.1371, 0.6572], ["O", 0.451, 0.4945, 0.4257], ["O", 0.8774, 0.0258, 0.9023], ["Ta", 0.3899, 0.3379, 0.384], ["Ta", 0.9697, 0.861, 0.2962], ["O", 0.1827, 0.9279, 0.4105], ["O", 0.5301, 0.4235, 0.6712], ["O", 0.4844, 0.857, 0.3053], ["Ta", 0.2651, 0.5327, 0.7555], ["O", 0.0369, 0.6545, 0.7032], ["O", 0.3369, 0.9656, 0.9108], ["O", 0.7639, 0.5848, 0.7139], ["O", 0.8694, 0.6327, 0.6264], ["O", 0.8208, 0.9982, 0.5344], ["Si", 0.932, 0.3201, 0.3475], ["O", 0.1103, 0.5474, 0.7981], ["Si", 0.2172, 0.5807, 0.3825], ["O", 0.3747, 0.4237, 0.5964], ["Ta", 0.1556, 0.3329, 0.6282], ["Ta", 0.5115, 0.0268, 0.6634], ["O", 0.873, 0.3416, 0.2964], ["Si", 0.067, 0.1288, 0.3288], ["Ta", 0.5433, 0.168, 0.5462], ["Si", 0.7967, 0.7029, 0.593], ["O", 0.533, 0.5084, 0.3348], ["Ta", 0.857, 0.3976, 0.5139], ["O", 0.8924, 0.7472, 0.5427], ["O", 0.3262, 0.5732, 0.3441], ["O", 0.8424, 0.2206, 0.7387], ["O", 0.8906, 0.4934, 0.4517], ["O", 0.4656, 0.2547, 0.5897], ["Si", 0.8433, 0.267, 0.6829], ["O", 0.7635, 0.5303, 0.3748], ["O", 0.2009, 0.744, 0.6035], ["Si", 0.7128, 0.2852, 0.2767], ["O", 0.8008, 0.2737, 0.3867], ["O", 0.6349, 0.6034, 0.5772], ["O", 0.8358, 0.8578, 0.6122], ["Ta", 0.7256, 0.3759, 0.4149], ["O", 0.6669, 0.5627, 0.8026], ["O", 0.4431, 0.5418, 0.7476], ["O", 0.2176, 0.9227, 0.7454], ["O", 0.4099, 0.1174, 0.6782], ["O", 0.1941, 0.8136, 0.8333], ["O", 0.2346, 0.2432, 0.3397], ["O", 0.4835, 0.0262, 0.594], ["Ta", 0.5773, 0.4816, 0.7409], ["O", 0.6611, 0.8197, 0.3644], ["O", 0.8341, 0.4072, 0.6766], ["O", 0.0633, 0.497, 0.9057], ["O", 0.2583, 0.2511, 0.6579], ["O", 0.9766, 0.2026, 0.3439], ["O", 0.8194, 0.5679, 0.877], ["O", 0.7595, 0.0047, 0.4434], ["O", 0.9915, 0.5606, 0.5446], ["O", 0.06, 0.4638, 0.3685], ["Ta", 0.2187, 0.0337, 0.4676], ["O", 0.3558, 0.9871, 0.3386], ["Ta", 0.9736, 0.9891, 0.5647], ["O", 0.0912, 0.8044, 0.3226], ["O", 0.3891, 0.1096, 0.5011], ["O", 0.659, 0.3206, 0.4823], ["Ta", 0.5138, 0.6975, 0.3172], ["O", 0.2934, 0.7114, 0.7463], ["Si", 0.6286, 0.8936, 0.4104], ["O", 0.1261, 0.2569, 0.8676], ["Ta", 0.3955, 0.088, 0.7534], ["O", 0.6801, 0.4119, 0.2883], ["O", 0.7881, 0.6965, 0.3035], ["O", 0.2567, 0.5568, 0.4384], ["Si", 0.4143, 0.5989, 0.4563], ["O", 0.4889, 0.2942, 0.7585], ["O", 0.5193, 0.7634, 0.4455], ["O", 0.2356, 0.7345, 0.3807], ["Si", 0.2577, 0.9645, 0.861], ["O", 0.0669, 0.1779, 0.5845], ["O", 0.7299, 0.3136, 0.567], ["Si", 0.4768, 0.573, 0.5685], ["O", 0.0025, 0.9769, 0.3564], ["Ta", 0.2969, 0.663, 0.6316], ["O", 0.1144, 0.337, 0.7602], ["O", 0.9221, 0.2867, 0.8288], ["O", 0.1395, 0.0071, 0.8725], ["O", 0.8541, 0.8119, 0.8406], ["O", 0.9968, 0.8318, 0.2305], ["O", 0.3714, 0.0787, 0.8222], ["Si", 0.8794, 0.5724, 0.6814], ["O", 0.5218, 0.0314, 0.7391], ["Si", 0.4157, 0.3206, 0.6326], ["O", 0.5499, 0.6839, 0.2566], ["O", 0.4282, 0.5645, 0.5127], ["O", 0.3075, 0.5308, 0.8308], ["O", 0.0645, 0.021, 0.5002], ["Si", 0.7712, 0.077, 0.4966], ["O", 0.6108, 0.1428, 0.3079], ["Si", 0.8206, 0.6536, 0.829], ["Si", 0.2151, 0.8617, 0.363], ["O", 0.2473, 0.5135, 0.6806], ["O", 0.6963, 0.2547, 0.2195], ["Ta", 0.0967, 0.425, 0.8547], ["O", 0.5274, 0.2878, 0.3891], ["H", 0.6334, 0.9179, 0.1984], ["H", 0.5455, 0.9179, 0.2421], ["H", 0.0412, 0.8927, 0.2029], ["H", 0.6689, 0.1578, 0.2105], ["H", 0.9027, 0.569, 0.8888], ["H", 0.2055, 0.2635, 0.8851], ["H", 0.3891, 0.5311, 0.844], ["H", 0.3772, 0.9059, 0.9133]]}, "definitions": "The barrier for holes is the channel's valence edge less the insulator's, and that for electrons is the insulator's conduction edge less the channel's. By our own rule, the glass's valence edge passes over one filled level for every 20 anions, which in oxides usually puts it 0.2 to 0.7 eV under the highest, and with nitrogen can put it further. Its conduction edge passes over up to as many empty levels that are spread over fewer than ten atoms.", "run_times": ["r²SCAN and HSE06 on the channel in our DFT code, 2 runs (3 to 12 atoms): 8 to 30 s each on 16 vCPUs (AMD EPYC, Intel Xeon).", "melt, quench and vibrations of the glass with PET-MAD, 6 runs (104 atoms): 1,718 to 2,191 s each on 4 vCPUs (AMD EPYC).", "r²SCAN relaxation of the glass in our DFT code, 6 runs (104 atoms): 182 to 539 s each on 16 vCPUs (AMD EPYC, Intel Xeon).", "levels of the glass in our DFT code, once with HSE06 and twice with dielectric-dependent PBE0, 6 runs (104 atoms): 229 to 577 s each on 16 vCPUs (AMD EPYC, Intel Xeon).", "melt and quench of the film with PET-MAD, 16 runs (129 atoms): 818 to 2,150 s each on 4 vCPUs (AMD EPYC, Intel Xeon).", "relaxation of the sheet on the film with PET-MAD and D3, 16 runs (165 atoms): 249 to 779 s each on 4 vCPUs (AMD EPYC, Intel Xeon).", "r²SCAN+rVV10 relaxation of the stack in our DFT code, 16 runs (165 atoms): 58 to 163 s each on 16 vCPUs (AMD EPYC, Intel Xeon)."]}